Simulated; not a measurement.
{"material": "ScPd₃ on SiGe(110)", "family": "metallic compounds on silicon and germanium", "design": {"semiconductor": "SiGe", "face": "(110)", "contact": "ScPd3"}, "name": "ScPd₃ on SiGe(110)", "semiconductor": "SiGe", "semiconductor_face": "(110)", "contact": "ScPd3", "contact_structure": "relaxed from COD 1523568", "contact_space_group": "Pm-3m", "spin": "none, so any magnetic order is left out", "terminating_element": null, "segregated_element": null, "method": "Periodic cells of alternating semiconductor and contact, each with two interfaces and its own orientation of the contact, which takes the strain. The learned potential PET-MAD chose each cell's endings and arrangement. Our DFT code then relaxed all but the semiconductor's middle in r²SCAN (PAW, 480 eV). A barrier joins r²SCAN's Fermi level to the bulk's HSE06 band edges through the electrostatic potential in that middle, with spin–orbit coupling in the valence edge. It and the interface energy are means of the cell's two interfaces. The interface energy is against the bulk semiconductor and the strained contact, whose strain energy is the learned potential's, at the chemical potentials given, which are in the middle of any range that is left free, and against the pure element for any added atoms. That with no reservoir has each cell at the potentials that favour it least, of those that the two crystals allow. A relaxation has settled once its forces are under 0.12 eV/Å and the next step promises under 0.03 eV, or once they are under 0.35 eV/Å and two steps have gained under 0.03 eV.", "check_against_measurements": {"summary": "This method failed its comparison with measurements on such contacts. Against published barriers of 12 compound contacts on Si and Ge, half of them sputtered nitrides and most with one reading, it was 0.30 eV off (root mean square). The difference between two contacts was 0.36 eV off, which is worse than the 0.26 eV of predicting none, and had the right sign in only 7 of 18 pairs that differ by 0.2 eV or more. Three of the nitrides, including the worst miss, had an amorphous layer at the interface, which the calculation lacks, but it fails without them too. SiGe and interface energies are unchecked. So these values are this method's, and aren't known to be a real contact's.", "properties": {}}, "notes": ["every interface is clean and at 0 K; the search lets the outer 3 to 4 Å of each crystal mix, which for a reactive metal can take up most or all of the contact, as that may be only 11 Å thick", "the search is short and can miss the lowest arrangement, and the barriers have no image lowering or band bending", "the k-mesh is shifted to leave out the zone's centre, so states at a band's very edge aren't sampled; a negative barrier means that the Fermi level lies in the band, and its size is rough", "VASP supplied the band edges' small steps from the k-mesh to the true extrema, and the spin–orbit shift", "SiGe is an ordered crystal, which stands for the alloy with equal parts"], "caution": "Some of these results are doubtful; see the notes after them.", "electron_barrier_eV": 0.61, "hole_barrier_eV": 0.42, "hse06_band_gap_eV": 1.03, "interface_energy_J_per_m2": 0.15, "interface_energy_with_no_reservoir_J_per_m2": 0.52, "values_are": "means over the cells", "cells_without_a_result": 0, "barrier_standard_error_eV": 0.1, "barrier_standard_error_is": "from the difference between a cell's two interfaces", "chemical_potentials_against_the_elements_eV": {"Si": 0.01, "Ge": 0.01, "Sc": -1.79, "Pd": -0.59}, "cells": [{"contact_face": "(110)", "contact_strains_percent": [-1.3, -1.3], "area_angstrom2": 65.2, "formula": "Ge40Pd42Sc12Si41", "electron_barrier_eV": 0.79, "hole_barrier_eV": 0.24, "interface_energy_J_per_m2": 0.03, "depth_of_the_deepest_atom_whose_bonding_differs_from_the_bulks_angstrom": 4.0, "k_mesh": [4, 4, 1], "largest_force_eV_per_angstrom": 0.086, "relaxation_settled": true, "thickest_mixed_layer_angstrom": 4.2, "contact_atoms": 54, "contact_atoms_over_3.6_angstrom_from_the_semiconductors": 16, "structure_from_the_learned_potential": {"lattice_angstrom": [[3.921, 5.545, 0.0], [-7.841, 5.545, 0.0], [2.393, 2.446, 38.384]], "species": ["Pd", "Pd", "Pd", "Pd", "Pd", "Pd", "Sc", "Sc", "Sc", "Pd", "Si", "Si", "Pd", "Ge", "Pd", "Pd", "Pd", "Si", "Pd", "Pd", "Ge", "Ge", "Pd", "Si", "Pd", "Si", "Ge", "Ge", "Si", "Si", "Ge", "Ge", "Si", "Si", "Ge", "Si", "Ge", "Si", "Si", "Si", "Ge", "Ge", "Ge", "Si", "Si", "Si", "Ge", "Ge", "Ge", "Si", "Si", "Si", "Ge", "Ge", "Ge", "Si", "Si", "Si", "Ge", "Ge", "Ge", "Si", "Si", "Si", "Ge", "Ge", "Ge", "Si", "Si", "Si", "Ge", "Ge", "Ge", "Si", "Si", "Si", "Ge", "Ge", "Ge", "Ge", "Si", "Si", "Ge", "Si", "Ge", "Ge", "Si", "Ge", "Ge", "Si", "Si", "Ge", "Ge", "Ge", "Si", "Pd", "Ge", "Pd", "Pd", "Pd", "Pd", "Pd", "Pd", "Si", "Si", "Si", "Pd", "Pd", "Sc", "Sc", "Sc", "Pd", "Pd", "Pd", "Pd", "Pd", "Pd", "Sc", "Sc", "Sc", "Pd", "Pd", "Pd", "Pd", "Pd", "Pd", "Pd", "Pd", "Pd", "Sc", "Sc", "Sc", "Pd", "Pd", "Pd"], "cartesian_positions_angstrom": [[-4.214, 9.594, -16.286], [-2.884, 5.9, -16.165], [-5.492, 5.038, -16.161], [-0.184, 6.822, -16.126], [-1.59, 2.263, -16.119], [1.022, 3.133, -16.112], [1.755, 5.286, -14.771], [-3.693, 3.703, -14.736], [-4.667, 7.405, -14.701], [0.365, 0.744, -14.693], [-1.799, 7.176, -14.466], [-2.83, 9.507, -14.34], [-1.067, 4.681, -14.302], [-1.298, 2.222, -13.61], [1.046, 2.956, -13.234], [0.2, 7.164, -13.012], [-5.378, 5.398, -12.985], [-2.846, 5.665, -12.779], [-4.311, 10.08, -12.336], [-2.352, 7.989, -12.143], [1.061, 5.019, -11.968], [-4.935, 7.754, -11.758], [-1.922, 3.564, -11.652], [-4.276, 3.775, -11.591], [0.546, 3.184, -10.325], [3.889, 5.596, -10.158], [-1.949, 6.894, -9.934], [-1.853, 1.694, -9.871], [0.122, 5.655, -9.796], [-5.832, 6.761, -9.758], [-3.89, 5.285, -9.695], [-3.922, 9.777, -8.046], [-5.853, 8.319, -7.949], [-2.015, 8.287, -7.921], [0.042, 4.21, -7.819], [-1.903, 2.804, -7.762], [-3.931, 4.027, -7.666], [-3.948, 5.556, -5.852], [-7.822, 5.497, -5.953], [0.017, 5.588, -5.86], [-1.987, 6.939, -5.908], [-5.896, 6.954, -5.914], [2.012, 6.912, -5.855], [-1.96, 8.317, -3.921], [-5.881, 8.317, -3.921], [-1.96, 2.772, -3.921], [-3.921, 4.158, -3.921], [-3.921, 9.703, -3.921], [0.0, 4.158, -3.921], [-3.921, 5.545, -1.96], [0.0, 0.0, -1.96], [0.0, 5.545, -1.96], [-1.96, 6.931, -1.96], [-5.881, 6.931, -1.96], [1.96, 6.931, -1.96], [-1.96, 8.317, 0.0], [-5.881, 8.317, 0.0], [-1.96, 2.772, 0.0], [-3.921, 4.158, 0.0], [-3.921, 9.703, 0.0], [0.0, 4.158, 0.0], [-3.921, 5.545, 1.96], [-7.841, 5.545, 1.96], [0.0, 5.545, 1.96], [-1.96, 6.931, 1.96], [-5.881, 6.931, 1.96], [1.96, 6.931, 1.96], [-1.96, 8.317, 3.921], [1.96, 2.772, 3.921], [-1.96, 2.772, 3.921], [-3.921, 4.158, 3.921], [-3.921, 9.703, 3.921], [0.0, 4.158, 3.921], [-3.912, 5.532, 5.904], [-7.84, 5.539, 5.924], [-0.021, 5.54, 5.87], [-1.969, 6.942, 5.871], [-5.868, 6.926, 5.88], [1.948, 6.918, 5.896], [-0.021, 4.088, 7.774], [-1.973, 8.351, 7.813], [-5.857, 8.342, 7.818], [-3.918, 4.161, 7.895], [-1.991, 2.73, 7.889], [-3.919, 9.757, 7.949], [-1.926, 6.905, 9.702], [-0.035, 5.414, 9.745], [-5.867, 6.966, 9.751], [1.907, 6.838, 9.827], [-3.912, 5.608, 9.841], [-7.792, 5.526, 10.059], [-1.786, 8.427, 11.641], [-0.053, 3.941, 11.666], [-5.58, 8.217, 11.894], [0.974, 7.508, 12.029], [-3.742, 9.89, 12.113], [-4.055, 4.801, 12.124], [-0.606, 1.492, 12.141], [-0.836, 6.241, 12.758], [-2.059, 3.749, 13.245], [-3.346, 7.368, 13.299], [1.525, 4.914, 13.409], [-5.817, 6.269, 13.445], [-0.153, 0.149, 14.145], [-0.6, 4.92, 14.797], [-1.56, 7.328, 14.831], [0.115, 2.442, 14.916], [-2.483, 9.622, 15.051], [-3.752, 5.126, 15.058], [-5.058, 8.635, 15.044], [1.342, 7.1, 15.069], [-5.748, 6.47, 16.441], [3.41, 5.61, 16.495], [-1.812, 3.769, 16.506], [0.914, 4.681, 16.527], [-3.156, 7.37, 16.579], [-0.464, 8.417, 16.603], [0.181, 2.355, 17.932], [-1.112, 6.049, 17.952], [-2.466, 9.763, 17.99], [-5.053, 8.816, 17.927], [1.487, 6.992, 17.944], [-3.755, 5.135, 17.969], [3.435, 5.603, 19.38], [-1.784, 3.748, 19.375], [-3.094, 7.435, 19.395], [-5.716, 6.523, 19.324], [0.823, 4.681, 19.375], [-0.477, 8.353, 19.4], [1.496, 6.964, 20.808], [-3.729, 5.118, 20.796], [-5.077, 8.861, 20.737], [0.167, 2.366, 20.794], [-1.139, 6.045, 20.825], [-2.445, 9.749, 20.806]]}, "structure_relaxed_in_r2scan": {"lattice_angstrom": [[3.921, 5.545, 0.0], [-7.841, 5.545, 0.0], [2.364, 2.453, 38.348]], "species": ["Pd", "Pd", "Pd", "Pd", "Pd", "Pd", "Sc", "Sc", "Sc", "Pd", "Si", "Si", "Pd", "Ge", "Pd", "Pd", "Pd", "Si", "Pd", "Pd", "Ge", "Ge", "Pd", "Si", "Pd", "Si", "Ge", "Ge", "Si", "Si", "Ge", "Ge", "Si", "Si", "Ge", "Si", "Ge", "Si", "Si", "Si", "Ge", "Ge", "Ge", "Si", "Si", "Si", "Ge", "Ge", "Ge", "Si", "Si", "Si", "Ge", "Ge", "Ge", "Si", "Si", "Si", "Ge", "Ge", "Ge", "Si", "Si", "Si", "Ge", "Ge", "Ge", "Si", "Si", "Si", "Ge", "Ge", "Ge", "Si", "Si", "Si", "Ge", "Ge", "Ge", "Ge", "Si", "Si", "Ge", "Si", "Ge", "Ge", "Si", "Ge", "Ge", "Si", "Si", "Ge", "Ge", "Ge", "Si", "Pd", "Ge", "Pd", "Pd", "Pd", "Pd", "Pd", "Pd", "Si", "Si", "Si", "Pd", "Pd", "Sc", "Sc", "Sc", "Pd", "Pd", "Pd", "Pd", "Pd", "Pd", "Sc", "Sc", "Sc", "Pd", "Pd", "Pd", "Pd", "Pd", "Pd", "Pd", "Pd", "Pd", "Sc", "Sc", "Sc", "Pd", "Pd", "Pd"], "cartesian_positions_angstrom": [[-4.172, 9.585, -16.249], [-2.837, 5.889, -16.147], [-5.465, 5.022, -16.134], [-0.198, 6.839, -16.11], [-1.557, 2.265, -16.084], [1.057, 3.116, -16.114], [1.731, 5.309, -14.776], [-3.628, 3.69, -14.743], [-4.684, 7.365, -14.727], [0.411, 0.732, -14.703], [-1.805, 7.168, -14.416], [-2.811, 9.495, -14.308], [-1.019, 4.721, -14.219], [-1.244, 2.166, -13.576], [1.089, 2.946, -13.244], [0.198, 7.222, -12.991], [-5.404, 5.397, -12.938], [-2.902, 5.704, -12.756], [-4.366, 10.118, -12.387], [-2.349, 8.043, -12.099], [0.901, 5.014, -12.032], [-4.903, 7.799, -11.743], [-1.888, 3.537, -11.662], [-4.236, 3.795, -11.588], [0.541, 3.274, -10.254], [3.885, 5.56, -10.194], [-1.984, 6.888, -9.895], [-1.856, 1.683, -9.872], [0.113, 5.702, -9.791], [-5.858, 6.769, -9.786], [-3.91, 5.312, -9.668], [-3.942, 9.78, -8.041], [-5.865, 8.312, -7.924], [-2.032, 8.291, -7.898], [0.02, 4.213, -7.802], [-1.912, 2.795, -7.746], [-3.938, 4.015, -7.655], [-3.947, 5.551, -5.845], [-7.829, 5.5, -5.946], [0.013, 5.592, -5.854], [-1.992, 6.936, -5.905], [-5.898, 6.943, -5.908], [2.009, 6.908, -5.847], [-1.96, 8.317, -3.921], [-5.881, 8.317, -3.921], [-1.96, 2.772, -3.921], [-3.921, 4.158, -3.921], [-3.921, 9.703, -3.921], [0.0, 4.158, -3.921], [-3.921, 5.545, -1.96], [0.0, 0.0, -1.96], [0.0, 5.545, -1.96], [-1.96, 6.931, -1.96], [-5.881, 6.931, -1.96], [1.96, 6.931, -1.96], [-1.96, 8.317, 0.0], [-5.881, 8.317, 0.0], [-1.96, 2.772, 0.0], [-3.921, 4.158, 0.0], [-3.921, 9.703, 0.0], [0.0, 4.158, 0.0], [-3.921, 5.545, 1.96], [-7.841, 5.545, 1.96], [0.0, 5.545, 1.96], [-1.96, 6.931, 1.96], [-5.881, 6.931, 1.96], [1.96, 6.931, 1.96], [-1.96, 8.317, 3.921], [1.96, 2.772, 3.921], [-1.96, 2.772, 3.921], [-3.921, 4.158, 3.921], [-3.921, 9.703, 3.921], [0.0, 4.158, 3.921], [-3.91, 5.534, 5.9], [-7.839, 5.546, 5.912], [-0.023, 5.536, 5.864], [-1.968, 6.94, 5.857], [-5.865, 6.925, 5.874], [1.945, 6.91, 5.89], [-0.019, 4.078, 7.762], [-1.965, 8.354, 7.782], [-5.853, 8.337, 7.807], [-3.91, 4.163, 7.891], [-1.988, 2.724, 7.871], [-3.92, 9.767, 7.938], [-1.921, 6.914, 9.662], [-0.04, 5.393, 9.732], [-5.868, 6.977, 9.767], [1.88, 6.837, 9.832], [-3.908, 5.61, 9.832], [-7.799, 5.53, 10.041], [-1.773, 8.392, 11.626], [-0.032, 3.952, 11.698], [-5.54, 8.271, 11.891], [0.949, 7.596, 12.035], [-3.679, 9.913, 12.102], [-4.069, 4.81, 12.118], [-0.637, 1.501, 12.146], [-0.797, 6.237, 12.76], [-2.073, 3.767, 13.32], [-3.345, 7.334, 13.285], [1.569, 4.911, 13.44], [-5.811, 6.274, 13.444], [-0.153, 0.165, 14.153], [-0.584, 4.943, 14.8], [-1.55, 7.298, 14.82], [0.125, 2.456, 14.901], [-2.472, 9.604, 15.031], [-3.796, 5.119, 15.058], [-5.053, 8.631, 15.062], [1.326, 7.095, 15.07], [-5.754, 6.473, 16.446], [3.4, 5.613, 16.479], [-1.806, 3.764, 16.49], [0.886, 4.677, 16.543], [-3.139, 7.36, 16.57], [-0.49, 8.418, 16.59], [0.172, 2.36, 17.938], [-1.13, 6.041, 17.996], [-2.469, 9.768, 17.978], [-5.051, 8.824, 17.903], [1.467, 6.992, 17.922], [-3.75, 5.125, 17.959], [3.43, 5.606, 19.355], [-1.793, 3.734, 19.368], [-3.1, 7.438, 19.385], [-5.719, 6.526, 19.319], [0.821, 4.676, 19.383], [-0.489, 8.353, 19.379], [1.494, 6.963, 20.774], [-3.748, 5.12, 20.756], [-5.07, 8.861, 20.716], [0.162, 2.368, 20.796], [-1.147, 6.05, 20.818], [-2.44, 9.742, 20.802]]}}, {"contact_face": "(110)", "contact_strains_percent": [-1.3, -1.3], "area_angstrom2": 43.5, "formula": "Ge24Pd28Sc8Si26", "electron_barrier_eV": 0.55, "hole_barrier_eV": 0.49, "interface_energy_J_per_m2": 0.12, "rough_electron_barriers_at_the_semiconductors_upper_and_lower_faces_from_the_field_in_its_middle_eV": [0.45, 0.65], "k_mesh": [4, 4, 1], "largest_force_eV_per_angstrom": 0.116, "relaxation_settled": true, "thickest_mixed_layer_angstrom": 2.1, "contact_atoms": 36, "contact_atoms_over_3.6_angstrom_from_the_semiconductors": 16, "structure_from_the_learned_potential": {"lattice_angstrom": [[3.921, 5.545, 0.0], [-3.921, 5.545, 0.0], [3.56, 0.37, 36.797]], "species": ["Sc", "Pd", "Sc", "Pd", "Pd", "Pd", "Pd", "Pd", "Si", "Si", "Ge", "Pd", "Pd", "Pd", "Ge", "Pd", "Si", "Si", "Ge", "Ge", "Ge", "Ge", "Si", "Si", "Si", "Si", "Ge", "Ge", "Si", "Si", "Ge", "Ge", "Si", "Si", "Ge", "Ge", "Si", "Si", "Ge", "Ge", "Si", "Si", "Ge", "Ge", "Si", "Si", "Ge", "Ge", "Si", "Si", "Ge", "Ge", "Si", "Si", "Ge", "Ge", "Ge", "Ge", "Si", "Si", "Si", "Si", "Pd", "Pd", "Sc", "Sc", "Pd", "Pd", "Pd", "Pd", "Pd", "Pd", "Sc", "Sc", "Pd", "Pd", "Pd", "Pd", "Sc", "Sc", "Pd", "Pd", "Pd", "Pd", "Pd", "Pd"], "cartesian_positions_angstrom": [[0.38, 3.784, -16.014], [0.33, 6.607, -16.034], [0.328, 9.338, -15.965], [0.391, 1.04, -15.96], [2.219, 5.191, -14.479], [-1.601, 2.395, -14.417], [-1.597, 5.213, -14.409], [-1.638, 7.951, -14.052], [0.348, 6.551, -13.716], [0.303, 0.861, -13.638], [-2.048, 3.844, -12.389], [0.301, 4.652, -12.205], [-0.422, 10.18, -12.079], [-0.636, 1.918, -11.731], [1.806, 2.805, -11.649], [0.337, 7.518, -11.591], [0.062, 5.446, -9.963], [3.909, 5.512, -9.94], [-1.91, 6.806, -9.688], [1.955, 6.875, -9.622], [-0.011, 9.713, -7.896], [0.015, 4.135, -7.905], [1.974, 2.752, -7.829], [-1.969, 2.807, -7.79], [-3.926, 5.535, -5.906], [0.009, 5.523, -5.918], [-1.953, 6.916, -5.87], [1.961, 6.929, -5.862], [-1.96, 8.317, -3.921], [-1.96, 2.772, -3.921], [0.0, 9.703, -3.921], [0.0, 4.158, -3.921], [0.0, 0.0, -1.96], [0.0, 5.545, -1.96], [-1.96, 6.931, -1.96], [1.96, 6.931, -1.96], [-1.96, 8.317, 0.0], [-1.96, 2.772, 0.0], [0.0, 9.703, 0.0], [0.0, 4.158, 0.0], [-3.921, 5.545, 1.96], [0.0, 5.545, 1.96], [-1.96, 6.931, 1.96], [1.96, 6.931, 1.96], [1.96, 2.772, 3.921], [-1.96, 2.772, 3.921], [0.0, 9.703, 3.921], [0.0, 4.158, 3.921], [-3.924, 5.539, 5.896], [-0.003, 5.539, 5.896], [-1.962, 6.926, 5.872], [1.959, 6.926, 5.872], [1.956, 2.765, 7.83], [-1.965, 2.765, 7.83], [-0.004, 9.699, 7.866], [-0.003, 4.155, 7.867], [-1.966, 6.909, 9.768], [1.954, 6.909, 9.768], [-0.008, 10.953, 9.94], [-0.007, 5.409, 9.94], [1.961, 3.228, 11.354], [-1.96, 3.229, 11.354], [0.001, 4.241, 12.037], [0.0, 9.786, 12.037], [0.001, 1.375, 12.338], [0.001, 6.92, 12.339], [-1.961, 5.538, 13.666], [1.959, 5.538, 13.666], [-1.961, 8.298, 13.705], [1.96, 8.297, 13.704], [-0.0, 6.934, 15.102], [-0.0, 1.388, 15.101], [0.001, 4.174, 15.175], [0.0, 9.72, 15.171], [1.954, 5.562, 16.548], [-1.959, 5.563, 16.546], [-1.961, 8.339, 16.544], [-1.963, 2.795, 16.54], [-0.0, 1.402, 17.932], [-0.002, 6.945, 17.949], [-0.002, 4.17, 18.0], [-0.001, 9.725, 17.985], [-1.953, 8.339, 19.423], [-1.974, 2.797, 19.42], [-1.955, 5.57, 19.412], [1.951, 5.553, 19.416]]}, "structure_relaxed_in_r2scan": {"lattice_angstrom": [[3.921, 5.545, 0.0], [-3.921, 5.545, 0.0], [3.547, 0.374, 36.703]], "species": ["Sc", "Pd", "Sc", "Pd", "Pd", "Pd", "Pd", "Pd", "Si", "Si", "Ge", "Pd", "Pd", "Pd", "Ge", "Pd", "Si", "Si", "Ge", "Ge", "Ge", "Ge", "Si", "Si", "Si", "Si", "Ge", "Ge", "Si", "Si", "Ge", "Ge", "Si", "Si", "Ge", "Ge", "Si", "Si", "Ge", "Ge", "Si", "Si", "Ge", "Ge", "Si", "Si", "Ge", "Ge", "Si", "Si", "Ge", "Ge", "Si", "Si", "Ge", "Ge", "Ge", "Ge", "Si", "Si", "Si", "Si", "Pd", "Pd", "Sc", "Sc", "Pd", "Pd", "Pd", "Pd", "Pd", "Pd", "Sc", "Sc", "Pd", "Pd", "Pd", "Pd", "Sc", "Sc", "Pd", "Pd", "Pd", "Pd", "Pd", "Pd"], "cartesian_positions_angstrom": [[0.388, 3.795, -15.952], [0.342, 6.586, -15.956], [0.364, 9.338, -15.921], [0.397, 1.029, -15.892], [2.228, 5.207, -14.413], [-1.569, 2.425, -14.392], [-1.603, 5.22, -14.299], [-1.592, 7.965, -14.105], [0.384, 6.56, -13.647], [0.332, 0.891, -13.592], [-2.065, 3.731, -12.324], [0.228, 4.64, -12.187], [-0.37, 10.152, -12.092], [-0.61, 1.856, -11.673], [1.774, 2.828, -11.697], [0.234, 7.482, -11.511], [0.042, 5.422, -9.933], [3.928, 5.51, -9.942], [-1.918, 6.824, -9.688], [1.926, 6.824, -9.602], [-0.02, 9.716, -7.886], [-0.001, 4.132, -7.874], [1.963, 2.766, -7.818], [-1.98, 2.809, -7.796], [-3.928, 5.546, -5.907], [0.006, 5.531, -5.91], [-1.954, 6.924, -5.87], [1.955, 6.937, -5.872], [-1.96, 8.317, -3.921], [-1.96, 2.772, -3.921], [0.0, 9.703, -3.921], [0.0, 4.158, -3.921], [0.0, 0.0, -1.96], [0.0, 5.545, -1.96], [-1.96, 6.931, -1.96], [1.96, 6.931, -1.96], [-1.96, 8.317, 0.0], [-1.96, 2.772, 0.0], [0.0, 9.703, 0.0], [0.0, 4.158, 0.0], [-3.921, 5.545, 1.96], [0.0, 5.545, 1.96], [-1.96, 6.931, 1.96], [1.96, 6.931, 1.96], [1.96, 2.772, 3.921], [-1.96, 2.772, 3.921], [0.0, 9.703, 3.921], [0.0, 4.158, 3.921], [-3.922, 5.542, 5.89], [-0.001, 5.542, 5.89], [-1.962, 6.928, 5.864], [1.959, 6.929, 5.866], [1.958, 2.761, 7.822], [-1.963, 2.763, 7.824], [-0.003, 9.704, 7.859], [-0.002, 4.159, 7.86], [-1.964, 6.905, 9.767], [1.956, 6.905, 9.768], [-0.003, 10.964, 9.923], [-0.005, 5.42, 9.923], [1.959, 3.21, 11.371], [-1.96, 3.212, 11.368], [-0.001, 4.226, 12.034], [-0.001, 9.771, 12.034], [-0.001, 1.348, 12.354], [-0.0, 6.894, 12.354], [-1.961, 5.533, 13.663], [1.959, 5.534, 13.664], [-1.962, 8.312, 13.702], [1.958, 8.314, 13.701], [0.0, 6.936, 15.077], [-0.002, 1.392, 15.078], [-0.001, 4.182, 15.175], [-0.001, 9.728, 15.175], [1.955, 5.558, 16.541], [-1.958, 5.557, 16.537], [-1.961, 8.338, 16.531], [-1.962, 2.793, 16.535], [0.002, 1.404, 17.898], [-0.003, 6.947, 17.908], [-0.001, 4.168, 17.998], [-0.001, 9.723, 17.988], [-1.946, 8.323, 19.414], [-1.97, 2.79, 19.424], [-1.956, 5.576, 19.406], [1.952, 5.568, 19.411]]}}, {"contact_face": "(100)", "contact_strains_percent": [4.7, -1.3], "area_angstrom2": 65.2, "formula": "Ge34Pd45Sc14Si39", "electron_barrier_eV": 0.5, "hole_barrier_eV": 0.53, "interface_energy_J_per_m2": 0.29, "rough_electron_barriers_at_the_semiconductors_upper_and_lower_faces_from_the_field_in_its_middle_eV": [0.8, 0.21], "depth_of_the_deepest_atom_whose_bonding_differs_from_the_bulks_angstrom": 5.9, "k_mesh": [6, 2, 1], "largest_force_eV_per_angstrom": 0.066, "relaxation_settled": true, "thickest_mixed_layer_angstrom": 4.8, "contact_atoms": 59, "contact_atoms_over_3.6_angstrom_from_the_semiconductors": 23, "structure_from_the_learned_potential": {"lattice_angstrom": [[0.0, 5.545, 0.0], [-11.762, 0.0, 0.0], [-3.586, 2.709, 37.092]], "species": ["Sc", "Pd", "Sc", "Sc", "Pd", "Sc", "Pd", "Pd", "Si", "Ge", "Si", "Pd", "Pd", "Pd", "Pd", "Pd", "Si", "Si", "Pd", "Si", "Sc", "Pd", "Ge", "Si", "Pd", "Ge", "Ge", "Sc", "Ge", "Ge", "Si", "Si", "Ge", "Si", "Si", "Si", "Si", "Ge", "Ge", "Ge", "Si", "Si", "Si", "Ge", "Ge", "Ge", "Si", "Si", "Si", "Ge", "Ge", "Ge", "Si", "Si", "Si", "Ge", "Ge", "Ge", "Si", "Si", "Si", "Ge", "Ge", "Ge", "Si", "Si", "Si", "Ge", "Ge", "Ge", "Si", "Si", "Si", "Ge", "Ge", "Ge", "Ge", "Ge", "Ge", "Si", "Si", "Si", "Ge", "Si", "Ge", "Pd", "Ge", "Si", "Pd", "Pd", "Si", "Pd", "Pd", "Pd", "Pd", "Si", "Pd", "Pd", "Si", "Si", "Sc", "Pd", "Sc", "Pd", "Pd", "Sc", "Pd", "Sc", "Pd", "Pd", "Pd", "Pd", "Pd", "Pd", "Pd", "Pd", "Sc", "Sc", "Sc", "Sc", "Pd", "Pd", "Pd", "Pd", "Pd", "Pd", "Pd", "Pd", "Pd", "Pd", "Pd", "Pd"], "cartesian_positions_angstrom": [[-8.615, 0.407, -15.142], [-5.822, 0.429, -15.129], [-11.669, 3.383, -14.964], [-2.952, 0.623, -14.979], [-8.736, 3.217, -14.853], [-5.648, 3.162, -14.885], [-2.78, 3.398, -14.781], [-11.638, 0.609, -14.7], [-10.057, 1.9, -13.229], [-1.451, 4.866, -13.029], [-5.204, 0.75, -12.959], [-6.796, 4.433, -12.797], [-9.712, 5.04, -12.786], [-7.564, 1.642, -12.737], [-3.092, 1.774, -12.339], [-3.875, 4.489, -12.184], [-11.404, 3.548, -11.972], [-5.441, 2.784, -11.676], [-0.021, 1.249, -11.448], [-8.542, 3.456, -11.387], [-1.686, 4.236, -10.258], [-7.763, 5.422, -10.222], [-9.504, 1.583, -10.118], [-4.089, 5.558, -10.033], [-10.485, 4.58, -10.011], [-2.142, 1.454, -9.95], [-5.956, 1.464, -9.734], [-11.662, 1.24, -8.438], [-7.754, 4.346, -8.002], [-4.0, 4.242, -7.932], [-2.107, 2.762, -7.847], [-9.654, 2.884, -7.882], [-0.013, 4.107, -7.86], [-5.912, 2.809, -7.798], [0.027, -0.015, -5.884], [-7.824, -0.012, -5.91], [-3.943, -0.005, -5.905], [-1.978, 1.359, -5.87], [-9.743, 1.405, -5.907], [-5.889, 1.402, -5.864], [-9.802, 2.772, -3.921], [-5.881, 2.772, -3.921], [-1.96, 2.772, -3.921], [0.0, 4.158, -3.921], [-7.841, 4.158, -3.921], [-3.921, 4.158, -3.921], [-7.841, 0.0, -1.96], [-3.921, 0.0, -1.96], [0.0, 0.0, -1.96], [-9.802, 1.386, -1.96], [-5.881, 1.386, -1.96], [-1.96, 1.386, -1.96], [-5.881, 2.772, 0.0], [-1.96, 2.772, 0.0], [-9.802, 2.772, 0.0], [-7.841, 4.158, 0.0], [-3.921, 4.158, 0.0], [0.0, 4.158, 0.0], [-3.921, 0.0, 1.96], [0.0, 0.0, 1.96], [-7.841, 0.0, 1.96], [-5.881, 1.386, 1.96], [-1.96, 1.386, 1.96], [-9.802, 1.386, 1.96], [-1.96, 2.772, 3.921], [-9.802, 2.772, 3.921], [-5.881, 2.772, 3.921], [-3.921, 4.158, 3.921], [0.0, 4.158, 3.921], [-7.841, 4.158, 3.921], [-0.035, -0.018, 5.912], [-7.848, 0.019, 5.873], [-3.888, 0.023, 5.85], [-1.944, 1.428, 5.927], [-9.83, 1.358, 5.859], [-5.874, 1.383, 5.895], [-3.837, 4.083, 7.706], [-7.843, 4.15, 7.794], [-0.085, 4.163, 7.898], [-5.857, 2.822, 7.86], [-9.863, 2.772, 7.815], [-1.955, 2.626, 8.053], [-3.907, 5.606, 9.609], [-5.713, 1.628, 9.872], [-7.584, 5.648, 9.867], [-9.687, 4.276, 9.786], [-9.797, 1.403, 9.821], [-0.19, 5.436, 10.057], [-2.004, 1.495, 10.158], [-5.698, 3.986, 10.554], [-1.28, 3.581, 11.304], [-11.482, 1.68, 11.799], [-3.213, 4.846, 11.937], [-4.294, 2.022, 11.926], [-7.124, 1.909, 12.046], [-9.337, 2.76, 11.919], [-7.933, 4.698, 12.207], [-10.955, 4.49, 12.247], [-5.574, 5.531, 12.345], [-2.044, 1.48, 12.649], [-9.462, 0.551, 14.185], [-3.264, 3.124, 14.265], [-6.217, 3.196, 14.252], [-0.653, 0.454, 14.297], [-9.286, 3.269, 14.277], [-0.473, 3.236, 14.369], [-6.487, 0.405, 14.438], [-3.639, 0.344, 14.548], [-4.968, 4.542, 16.319], [-2.014, 1.804, 16.329], [-10.818, 4.628, 16.22], [-7.904, 1.854, 16.247], [-7.918, 4.601, 16.295], [-4.957, 1.831, 16.305], [-2.009, 4.569, 16.298], [-10.817, 1.842, 16.234], [-6.452, 3.206, 18.258], [-3.475, 0.434, 18.283], [-0.55, 3.201, 18.234], [-9.334, 0.438, 18.184], [-6.396, 0.443, 18.257], [-3.501, 3.218, 18.293], [-0.555, 0.416, 18.225], [-9.378, 3.208, 18.235], [-4.958, 4.645, 20.3], [-2.028, 1.813, 20.23], [-10.848, 4.592, 20.161], [-7.861, 1.803, 20.197], [-7.879, 4.622, 20.201], [-4.953, 1.889, 20.275], [-2.036, 4.591, 20.263], [-10.841, 1.741, 20.152]]}, "structure_relaxed_in_r2scan": {"lattice_angstrom": [[0.0, 5.545, 0.0], [-11.762, 0.0, 0.0], [-3.57, 2.703, 37.014]], "species": ["Sc", "Pd", "Sc", "Sc", "Pd", "Sc", "Pd", "Pd", "Si", "Ge", "Si", "Pd", "Pd", "Pd", "Pd", "Pd", "Si", "Si", "Pd", "Si", "Sc", "Pd", "Ge", "Si", "Pd", "Ge", "Ge", "Sc", "Ge", "Ge", "Si", "Si", "Ge", "Si", "Si", "Si", "Si", "Ge", "Ge", "Ge", "Si", "Si", "Si", "Ge", "Ge", "Ge", "Si", "Si", "Si", "Ge", "Ge", "Ge", "Si", "Si", "Si", "Ge", "Ge", "Ge", "Si", "Si", "Si", "Ge", "Ge", "Ge", "Si", "Si", "Si", "Ge", "Ge", "Ge", "Si", "Si", "Si", "Ge", "Ge", "Ge", "Ge", "Ge", "Ge", "Si", "Si", "Si", "Ge", "Si", "Ge", "Pd", "Ge", "Si", "Pd", "Pd", "Si", "Pd", "Pd", "Pd", "Pd", "Si", "Pd", "Pd", "Si", "Si", "Sc", "Pd", "Sc", "Pd", "Pd", "Sc", "Pd", "Sc", "Pd", "Pd", "Pd", "Pd", "Pd", "Pd", "Pd", "Pd", "Sc", "Sc", "Sc", "Sc", "Pd", "Pd", "Pd", "Pd", "Pd", "Pd", "Pd", "Pd", "Pd", "Pd", "Pd", "Pd"], "cartesian_positions_angstrom": [[-8.64, 0.428, -15.144], [-5.86, 0.431, -15.091], [-11.729, 3.338, -15.007], [-2.973, 0.604, -14.995], [-8.762, 3.233, -14.82], [-5.748, 3.183, -14.928], [-2.85, 3.382, -14.764], [-11.667, 0.567, -14.666], [-10.093, 1.911, -13.254], [-1.481, 4.828, -13.037], [-5.215, 0.794, -12.962], [-6.789, 4.456, -12.767], [-9.654, 5.122, -12.736], [-7.584, 1.674, -12.748], [-3.125, 1.813, -12.334], [-3.877, 4.519, -12.19], [-11.363, 3.601, -12.011], [-5.446, 2.799, -11.669], [-0.059, 1.295, -11.495], [-8.553, 3.479, -11.368], [-1.646, 4.261, -10.283], [-7.733, 5.418, -10.214], [-9.505, 1.568, -10.15], [-4.072, 5.534, -9.986], [-10.49, 4.682, -10.042], [-2.133, 1.487, -9.968], [-5.931, 1.477, -9.734], [-11.636, 1.233, -8.428], [-7.742, 4.325, -8.007], [-3.973, 4.249, -7.9], [-2.079, 2.778, -7.832], [-9.636, 2.865, -7.897], [0.013, 4.111, -7.884], [-5.88, 2.8, -7.792], [0.024, -0.031, -5.871], [-7.82, -0.023, -5.918], [-3.934, 0.002, -5.888], [-1.965, 1.366, -5.872], [-9.751, 1.399, -5.916], [-5.886, 1.401, -5.86], [-9.802, 2.772, -3.921], [-5.881, 2.772, -3.921], [-1.96, 2.772, -3.921], [0.0, 4.158, -3.921], [-7.841, 4.158, -3.921], [-3.921, 4.158, -3.921], [-7.841, 0.0, -1.96], [-3.921, 0.0, -1.96], [0.0, 0.0, -1.96], [-9.802, 1.386, -1.96], [-5.881, 1.386, -1.96], [-1.96, 1.386, -1.96], [-5.881, 2.772, 0.0], [-1.96, 2.772, 0.0], [-9.802, 2.772, 0.0], [-7.841, 4.158, 0.0], [-3.921, 4.158, 0.0], [0.0, 4.158, 0.0], [-3.921, 0.0, 1.96], [0.0, 0.0, 1.96], [-7.841, 0.0, 1.96], [-5.881, 1.386, 1.96], [-1.96, 1.386, 1.96], [-9.802, 1.386, 1.96], [-1.96, 2.772, 3.921], [-9.802, 2.772, 3.921], [-5.881, 2.772, 3.921], [-3.921, 4.158, 3.921], [0.0, 4.158, 3.921], [-7.841, 4.158, 3.921], [-0.02, -0.008, 5.907], [-7.847, 0.025, 5.866], [-3.878, 0.025, 5.846], [-1.936, 1.432, 5.926], [-9.82, 1.377, 5.867], [-5.866, 1.383, 5.893], [-3.812, 4.088, 7.712], [-7.813, 4.175, 7.795], [-0.073, 4.181, 7.908], [-5.843, 2.839, 7.829], [-9.829, 2.782, 7.827], [-1.931, 2.624, 8.046], [-3.941, 5.614, 9.616], [-5.724, 1.639, 9.834], [-7.558, 5.637, 9.887], [-9.651, 4.27, 9.813], [-9.806, 1.403, 9.829], [-0.139, 5.456, 10.071], [-1.989, 1.502, 10.164], [-5.686, 3.946, 10.647], [-1.26, 3.597, 11.277], [-11.488, 1.677, 11.872], [-3.148, 4.884, 11.931], [-4.307, 1.959, 11.932], [-7.141, 1.877, 12.085], [-9.342, 2.761, 11.917], [-7.911, 4.667, 12.292], [-10.982, 4.489, 12.266], [-5.567, 5.493, 12.39], [-2.043, 1.535, 12.657], [-9.426, 0.493, 14.257], [-3.321, 3.147, 14.232], [-6.314, 3.187, 14.327], [-0.683, 0.412, 14.288], [-9.33, 3.242, 14.265], [-0.499, 3.208, 14.425], [-6.478, 0.404, 14.448], [-3.627, 0.36, 14.568], [-4.962, 4.544, 16.305], [-2.039, 1.798, 16.295], [-10.837, 4.599, 16.216], [-7.923, 1.841, 16.224], [-7.932, 4.584, 16.263], [-4.962, 1.833, 16.296], [-2.031, 4.555, 16.285], [-10.837, 1.803, 16.221], [-6.461, 3.2, 18.231], [-3.492, 0.432, 18.255], [-0.563, 3.186, 18.21], [-9.35, 0.425, 18.164], [-6.416, 0.432, 18.213], [-3.506, 3.209, 18.264], [-0.571, 0.406, 18.192], [-9.386, 3.193, 18.21], [-4.98, 4.626, 20.246], [-2.036, 1.808, 20.194], [-10.851, 4.585, 20.11], [-7.88, 1.794, 20.152], [-7.886, 4.617, 20.168], [-4.966, 1.87, 20.22], [-2.052, 4.585, 20.222], [-10.848, 1.726, 20.12]]}}], "notes_on_the_results": {"notes": ["in all of its cells the two crystals have mixed, so the interface isn't abrupt: the barrier there is that of the mixed layer found, and not of the contact's own crystal and face, and the interface energy includes the heat of that reaction, as far as this thin cell and short search let it go", "the search could add or remove atoms at the chemical potentials given, as if from a reservoir, and the interface energy includes what that gained; had the two crystals been their only source, with pure elements left over, the same cells would give 0.52 J/m², or less if those elements reacted in turn"]}, "run_times": ["structure search with the learned potential PET-MAD, 3 runs (86 to 135 atoms): 506 to 735 s each on 16 vCPUs (AMD EPYC, Intel Xeon).", "r²SCAN relaxation in our DFT code, 3 runs (86 to 135 atoms): 78 to 143 s each on 16 vCPUs (AMD EPYC, Intel Xeon).", "r²SCAN single point in our DFT code (135 atoms): 672 s on 16 vCPUs (AMD EPYC).", "r²SCAN single point in our DFT code, 2 runs (86 to 132 atoms): 117 to 184 s each on 16 vCPUs (AMD EPYC)."]}